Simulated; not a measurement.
{"formula": "Pd6AgZn", "space_group": "P4/mmm", "property": "orbital make-up of the electronic states", "method": {"name": "r²SCAN, with Löwdin's projections of the states", "program": "our DFT code", "known_error": "In our tests on 61 crystals, our DFT code and VASP agreed within 0.05 eV on a centre and 1 point on a share nine times in ten, but another choice of orbitals often changes a share by 10 to 60% of itself, and typically moves a centre by 0.1 eV, or by 0.3 for an early metal's d and 0.7 for a metal's p."}, "notes": ["Our DFT code projects the states on free atoms' orbitals, made orthogonal by Löwdin's method, and our own script averages over energy, so counts and shares are approximate.", "A shell's centre is the mean energy of the middle 80% of its filled states, over all its element's atoms, and its marks are the means around their 10% and 90% points. Its count includes its share of the bonds, so a formally empty shell has one too.", "In our tests against measurement (in arXiv:1505.05245 and arXiv:2007.11150), r²SCAN put the d states of Zn and Cd 1.6 to 3.2 eV too high.", "Energies are from the Fermi level, and states are counted down to −12 eV, or −17 for Zn 3d. A shell may have gaps between its marks, so its centre is a mean and needn't be a level. Weight in a distant band can pull a mark far out, and the centre too.", "Densities of states are of both spins, and are converged to about 5%, except beside narrow peaks and in dips. Those at the Fermi level are averaged over about 0.1 eV, so beside a steep edge they take in its tail.", "The rest of the states lies in shells that aren't named, such as most elements' outer s, or in no orbital, as between the atoms. Most metals' empty p shells aren't projected on, so their neighbours' counts and shares take in part of that weight."], "values": {"filled_shells": {"Pd 4d": {"electrons_per_atom": 9.4, "centre_eV": -2.47, "lower_mark_eV": -4.6, "upper_mark_eV": -0.7}, "Ag 4d": {"electrons_per_atom": 9.8, "centre_eV": -4.41, "lower_mark_eV": -5.3, "upper_mark_eV": -2.0}, "Zn 3d": {"electrons_per_atom": 10.0, "centre_eV": -7.0, "lower_mark_eV": -7.1, "upper_mark_eV": -6.4}}, "states_at_the_fermi_level_per_eV_per_atom": 1.03, "mean_states_per_eV_per_atom_in_ranges_from_the_fermi_level": {"−1.5 to 0 eV": 1.63, "−0.3 to 0 eV": 1.05, "0 to 0.3 eV": 0.71, "0 to 1.5 eV": 0.36}, "shares_at_the_fermi_level_percent": {"Pd 4d": 87, "Ag 4d": 1, "the rest": 12}, "states_at_the_fermi_level_per_eV_per_atom_of_its_element": {"Pd 4d": 1.2, "Ag 4d": 0.098, "Zn 3d": 0.007}}, "structure": {"cell": {"a": 3.949, "c": 7.675}, "sites": [["Pd", "1a", 0, 0, 0], ["Pd", "1b", 0, 0, 0.5], ["Pd", "4i", 0, 0.5, 0.2589], ["Ag", "1c", 0.5, 0.5, 0], ["Zn", "1d", 0.5, 0.5, 0.5]], "relaxed_in": "r²SCAN", "starting_structure": "a calculated one from the Alexandria database"}, "ground_state": {"method": "r²SCAN", "program": "our DFT code", "energy_above_hull_meV_per_atom": 20, "magnetic_order": "none"}, "notes_on_the_results": {"notes": ["Within 1.5 eV of the Fermi level the density of states, per eV and atom and averaged over about 0.1 eV, is highest (2.68) at −1.15 eV. It stays above half of that from −1.78 to −0.63 eV, which reaches beyond those 1.5 eV. Within 1.5 eV of the Fermi level it is lowest (0.19) at the upper end of that range."]}, "run_times": {"this_property": ["Our DFT code, r²SCAN single point with density of states (8 atoms, 405 k-points, 2,601-point k-mesh for the density of states): 17 s on 16 vCPUs (Intel Xeon)."]}}